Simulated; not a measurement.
{"formula": "RbBi2", "space_group": "Fd-3m", "property": "relaxed structure and ground state", "method": {"name": "vdW-DF3-opt2", "program": "VASP 6.6.1", "in_general": "The crystal is relaxed with density functional theory in VASP, a plane-wave PAW code, using vdW-DF3-opt2, a nonlocal van der Waals functional, with spin. DFT starts from a learned potential's guess (PET-MAD or PET-OMat) where that lies near the starting structure, and from the starting structure too where the guess goes far. A few collinear magnetic orders are tried wherever a moment survives, and the relaxation keeps the starting symmetry unless such an order lowers it. All this is at 0 K, for perfectly ordered crystals, without zero-point energy, spin–orbit coupling or a Hubbard U. VASP gives the energies, forces and stresses, and our own optimiser moves the atoms and the cell, with the stress corrected for the finite cutoff."}, "structure": {"origin_choice": 2, "cell": {"a": 9.579}, "sites": [["Rb", "8a", 0.125, 0.125, 0.125], ["Bi", "16d", 0.5, 0.5, 0.5]], "relaxed_in": "vdW-DF3-opt2", "starting_structure": "a calculated one from the Materials Project", "before_relaxation": {"space_group": "Fd-3m", "origin_choice": 2, "cell": {"a": 9.603}, "sites": [["Rb", "8a", 0.125, 0.125, 0.125], ["Bi", "16d", 0.5, 0.5, 0.5]]}}, "values": {"volume_Å3_per_atom": 36.62, "density_g_per_cm3": 7.61, "formation_energy_eV_per_atom": -0.35, "band_gap_eV": 0.0, "magnetic_order": "none"}, "notes_on_the_results": {"notes": ["Relaxed RbBi₂: space group Fd-3m, 6 atoms in the primitive cell, 36.62 Å³ per atom, 7.61 g/cm³", "Neighbours: Rb has 12 Bi at 3.97 Å and 4 Rb at 4.15 Å. Bi has 6 Bi at 3.39 Å and 6 Rb at 3.97 Å.", "Formation energy: −0.350 eV per atom, from bcc Rb (space group Im-3m) and rhombohedral Bi (space group R-3m).", "The final k-mesh (8×8×8) was chosen by PBEsol single points in another DFT code, our DFT code, as the coarsest of those tried that came within 3 meV per atom and 0.03 GPa of a run with 27,000 points. A metal's energy can swing from one mesh to the next, so the next finer ones needn't come as near.", "Magnetism: no moments survive from a start with parallel spins.", "Band gap (vdW-DF3-opt2): none, so it is a metal. The density of states at the Fermi level, averaged over about 0.1 eV, is 0.43 per eV per atom. It comes from the bands on a denser k-mesh, of about 3,000 points, which leaves it uncertain by about 5%."]}, "run_times": {"this_calculation": ["The learned potential PET-OMat, finite-difference Hessian to precondition DFT's relaxation, 2 runs (6 atoms): 8 to 10 s each on 4 vCPUs (AMD EPYC).", "Our DFT code, PBEsol single point, 5 runs (6 atoms): from 3 s (6×6×6 k-mesh) to 1.9 min (30×30×30 k-mesh) on 4 vCPUs (Intel Xeon), summing to 2.3 min."]}}